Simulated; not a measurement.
{"property": "adsorption energy", "adsorbate": "WCl5", "adsorbate_name": "tungsten pentachloride", "adsorbate_formula": "Cl5W", "surface": "bare Al(111)", "series": ["Adsorption of compounds of W on bare Al(111), changing the ligands", "Adsorption of the compounds MCl5 on bare Al(111), changing the central atom M", "Adsorption of WCl5 on the close-packed faces of bare metals, changing the metal"], "definition": "The energy of the slab with one adsorbate, less those of the relaxed clean slab and the free adsorbate, so that a negative one means binding. It has no zero-point, thermal or spin–orbit term.", "method": "Plane-wave PAW DFT, with a dipole correction and Gaussian smearing of 0.2 eV, extrapolated to none. r²SCAN+rVV10 relaxed the slabs at a cutoff of 570 eV with a shifted 2×2 mesh, and their energies are single points with a Γ-centred 3×3 mesh. rev-vdW-DF2 and vdW-DF2 each relaxed the lowest structure and its references again, with no search of its own (so a looser form may be lower in it) and with the slab scaled to its own lattice, at 510 eV (570 for vdW-DF2). The free adsorbate is in a box, at Γ with 0.01 eV of smearing. The DFT code's cutoffs are the middle of a smooth edge, and its single points have its search for lower electronic states. Its runs with the adsorbate are spin-polarised, with a free moment.", "slab": "The slab was cut from the bulk crystal, with 4 atomic layers. The lowest 2 are held at the bulk's places. Its cell has 64 Al, and one adsorbate on one side, which is 0.91 per nm².", "search": "The learned potential PET-MAD with D3 and another learned potential proposed poses from 208 starts and 48 further moves. DFT took a few steps in 10 trials, and went on to relax 3. The search was for the whole molecule, and didn't look for its reactions, whose products may lie much lower. Starts were put in contact, so a barrier may lie between the gas and a structure here.", "known_errors": "Against 16 measured energies of NH₃ and small organic molecules on Cu, Ag, Au and Pt, r²SCAN+rVV10 failed our check. It missed them by 0.22 eV on average (31% of their mean), always binding too strongly, and changes between like cases by 0.22 eV (42%). The other methods' errors in the energies were 11% in rev-vdW-DF2, 34% in vdW-DF2 and 55% in RPBE (4 cases). None of those adsorbates had Cl or W. Against the RPA on its own structures, on Cu, Ru, Mo and TiN, r²SCAN+rVV10 bound molecules more strongly by 0.42 eV on average (44%, in 38 cases), and atoms and radicals by 0.45 eV (12%, in 17). rev-vdW-DF2 did so by 21% and 13%. In 70 random cases, two searches that were at least as thorough as this one differed by over 0.05 eV in five (by up to 1.2 eV, or about 50%), and in a sixth only one of them found a minimum with the molecule whole. So a lower structure is missed in a few per cent or more. In 25 cases, 1.3 to 2 times the area moved the energy by 0.02 eV on average (1%), and 0.19 at most. On ten metallic faces two more held layers moved CO's and O's energies by 0.06 eV on average (2%), and by 0.13 at most.", "doubts": ["Some of these results are doubtful; see the notes after them."], "adsorption_energy_eV": {"r²SCAN+rVV10": -2.9, "rev-vdW-DF2": -2.94, "vdW-DF2": -2.44}, "agreement": "The 3 functionals agree on the sign. They span 0.50 eV, or 17% of r²SCAN+rVV10's value.", "log10_of_the_desorption_rate_per_s": {"about": "Only an estimate, which takes the binding energy for the barrier. Its prefactor of 1e16 per second is assumed, and could be off by two or three powers of ten. Each 0.1 eV of error in the energy is about another, and r²SCAN+rVV10 mostly binds too strongly, so the true rate is probably higher, and may lie outside the range. A reaction may come first.", "150 °C": {"r²SCAN+rVV10": -19, "range_over_the_functionals": [-19, -13]}, "300 °C": {"r²SCAN+rVV10": -10, "range_over_the_functionals": [-10, -5]}}, "in_r²SCAN+rVV10": {"geometry": {"about": "A bond here is a distance within 0.4 Å of the sum of two covalent radii, or 0.3 Å with H.", "binding": "Its W is bonded to 4 Al of the surface; 4 of its Cl are each bonded to 1 Al of the surface.", "bonds_to_the_surface": {"adsorbate W (which had bonds to 5 Cl) to surface Al": {"ang": [2.6, 2.73, 3.03, 3.08], "bond_index_ICOBI": [0.49, 0.36, 0.22, 0.2]}, "adsorbate Cl (which had bonds to 1 W) to surface Al": {"ang": [2.28, 2.28, 2.38, 2.43], "bond_index_ICOBI": [0.55, 0.55, 0.44, 0.47]}}, "height_of_its_lowest_W_over_the_outermost_Al_ang": 2.2, "its_most_changed_bonds_free_and_adsorbed_ang": {"W–Cl": [[2.31, 2.595], [2.225, 2.482], [2.237, 2.486], [2.309, 2.451]]}, "largest_move_in_the_slab_but_for_H_ang": {"Al": 0.36}, "shortest_distance_to_its_periodic_images_ang": 6.29}, "parts_of_the_energy_eV": {"straining_the_slab": 0.6, "straining_the_adsorbate": 3.33, "between_its_periodic_images_without_the_slab": 0.0, "joining_the_two_in_those_shapes": -6.83}, "rVV10's_term_within_the_whole_eV": -0.55, "bader_charges_e": {"warning": "Some basins in these runs were ill defined or lay off the nuclei, so these charges are less sure than usual.", "net_on_the_adsorbate's_atoms": -3.07, "at_its_closest_bonds_before_and_after": {"adsorbate Cl (which had bonds to 1 W)": [-0.42, -0.76], "adsorbate W (which had bonds to 5 Cl)": [2.25, 0.43], "surface Al": [0.01, 0.37]}}, "dipole_of_the_free_adsorbate_debye": 0.58, "work_function_clean_and_covered_eV": [4.17, 5.42], "moments_muB": {"free_adsorbate": 1.0, "clean_slab": 0.0, "slab_with_the_adsorbate": 1.45, "of_which_on_the_adsorbate_by_hirshfeld": 1.39}, "vibrations": {"about": "Harmonic and unscaled. The slab is fixed but for atoms bonded to the adsorbate (unless 6.5 or more times as heavy as their partner), so some modes are partly the slab's. The zero-point change is with all of it fixed. The adsorbed list has only modes with over 12% of their kinetic energy on the adsorbate, so it may lack the Al–W and Al–Cl stretching against the surface, in which mostly the slab's lighter atom moves. Modes against the surface are rough, and those under 100 cm⁻¹ aren't listed.", "free_per_cm": [420, 410, 390, 362, 335, 188, 169, 166, 143, 108], "adsorbed_per_cm": [350, 346, 338, 327, 304, 281, 259, 242, 233, 231, 220, 186, 171, 156, 141, 135, 130, 119, 117, 105], "change_of_zero_point_energy_on_adsorption_eV": 0.01}, "other_relaxed_structures": [{"binding": "Its W is bonded to 3 Al of the surface; 4 of its Cl are each bonded to 1 Al of the surface.", "closest_bonds": ["adsorbate W (which had bonds to 5 Cl) to surface Al, 2.61 Å", "adsorbate W (which had bonds to 5 Cl) to surface Al, 2.73 Å"], "energy_from_the_same_zero_eV": -2.89}], "structure": {"about": "In Å, from the slab's nearest atom, with z along the outward normal.", "cell_ang": [[11.281, 0.0, 0.0], [-5.641, 9.77, 0.0], [0.0, 0.0, 28.0]], "adsorbate": ["W 2.26 0.82 1.93", "Cl 3.55 -1.43 2.08", "Cl 4.37 2.07 2.28", "Cl 1.06 2.91 2.39", "Cl 0.09 -0.36 2.25", "Cl 2.38 0.57 4.27"], "nearest_atoms_of_the_slab": ["Al 0.00 0.00 0.00", "Al 4.08 2.32 0.03", "Al 1.25 2.52 0.05", "Al 4.10 -2.44 -0.06", "Al 2.73 -0.05 -0.47", "Al 5.61 -0.04 -0.44", "Al 1.28 -2.56 -0.41", "Al -0.15 4.93 -0.32", "Al 6.96 2.38 -0.36", "Al -1.51 -2.48 -0.36", "Al 2.72 4.87 -0.35", "Al -1.53 2.41 -0.34"]}}, "as_the_other_functionals_relaxed_it": {"rev-vdW-DF2": {"lattice_longer_by_percent": 1.3, "bond_from_its_W_to_Al_ang": 2.62}, "vdW-DF2": {"lattice_longer_by_percent": 2.6, "binding": "Its W is bonded to 4 Al of the surface; 4 of its Cl are each bonded to 1 Al of the surface. Within the slab 22 Al–Al bonds opened and 1 Al–Al bond formed.", "bond_from_its_W_to_Al_ang": 2.79}}, "orbital_levels_from_the_vacuum_eV": {"about": "An empty level within 1.2 eV of the vacuum is left out.", "r²SCAN+rVV10": {"free_adsorbate": {"highest_filled": -5.87, "lowest_empty": -5.34}}}, "notes_on_the_results": {"doubts": ["In vdW-DF2 the adsorbate moved the slab otherwise than in r²SCAN+rVV10, by up to 2.3 Å."]}, "runs_below": "They are those on the slab with its adsorbate, and any that ran out of memory. The references' had like inputs, and are left out with their warnings. The first steps were stopped after six on purpose, which the DFT code can call a failure.", "run_times": ["relaxations with a learned potential, and not DFT (70 atoms): 5 s on one shared H100.", "search for poses with the learned potential PET-MAD-S 1.6.0 and D3 (70 atoms): 688 s on 16 vCPUs (AMD EPYC).", "r²SCAN+rVV10 first steps from several poses in the DFT code, 3 runs (70 atoms): 464 to 933 s each on 8 vCPUs (AMD EPYC, Intel Xeon).", "r²SCAN+rVV10 forces at displaced structures, for vibrations, in the DFT code (70 atoms): 6,433 s on 8 vCPUs (Intel Xeon).", "run in the DFT code that needed more memory: 789 s on 8 vCPUs (Intel Xeon).", "r²SCAN+rVV10 single point (70 atoms): 877 s on 16 vCPUs (Intel Xeon).", "r²SCAN+rVV10 single point, 2 runs (70 atoms): 453 to 707 s each on 8 vCPUs (Intel Xeon).", "rev-vdW-DF2 relaxation (70 atoms): 144 s on 8 vCPUs (Intel Xeon).", "rev-vdW-DF2 single point (70 atoms): 144 s on 8 vCPUs (AMD EPYC).", "vdW-DF2 relaxation (70 atoms): 366 s on 8 vCPUs (AMD EPYC).", "vdW-DF2 single point (70 atoms): 171 s on 8 vCPUs (AMD EPYC)."]}